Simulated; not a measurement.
{"formula": "YScCo2Ga", "space_group": "Imm2", "property": "magnetic ground state among collinear orders", "method": {"name": "r²SCAN", "program": "dft", "known_error": "On metals of V to Ni other than oxides and halides in our tests, it told rightly whether a magnet has a net moment or is an antiferromagnet in 82 of 96, made strong magnets' net moments 14% too large on average, and gave moments to 13 of 22 that have no magnetic order. Its competing phases and elements may have used any of our builds. Put on one zero, their energies agreed within 0.13 meV per atom in nine of ten, but about one magnetic run in fifty ended in another state."}, "notes": ["The moments are spins alone, and a site's is that within a sphere whose radius is about 0.4 of its atom's shortest bond.", "r²SCAN puts the magnetic metals Cr, Fe and Co too low in energy beside many of their compounds, so one that has been made can seem unstable, most of all where that element is among its competing phases.", "Plain r²SCAN's moments in the antiferromagnetic metals that we tested were about right where the measured ones are large, but 1 to 2 μB too high where those are about 2 μB or less. Plain r²SCAN also gives moments, small or large, to many metals that have no magnetic order."], "caution": "Some of these results are doubtful; see the notes after them.", "structure": {"cell": {"a": 4.078, "b": 5.2, "c": 8.08}, "sites": [["Y", "2a", 0, 0, 0], ["Sc", "2a", 0, 0, 0.4105], ["Co", "4d", 0, 0.2827, 0.7079], ["Ga", "2b", 0, 0.5, 0.2043]], "relaxed_in": "r²SCAN", "starting_structure": "a calculated one from the Open Quantum Materials Database"}, "values": {"magnetic_order": "antiferromagnetic", "kind_of_order_is_decided_in_this_method": true, "net_moment_μB_per_formula_unit": 0.0, "site_moments_μB": {"Co": [1.13, -1.13]}, "list_of_orders": [{"order": "the ground state's order (spins opposed in all of the Co–Co pairs at 2.94 Å, all at 4.08 Å and half at 4.51 Å)", "energy_meV_per_magnetic_atom": -7.5}, {"order": "spins opposed in none of the Co–Co pairs at 2.94 Å, none at 4.08 Å and all at 4.51 Å", "energy_meV_per_magnetic_atom": -2.4}, {"order": "parallel spins", "energy_meV_per_magnetic_atom": 0}, {"order": "spins opposed in all of the Co–Co pairs at 2.94 Å, none at 4.08 Å and half at 4.51 Å", "energy_meV_per_magnetic_atom": 1.8}]}, "ground_state": {"method": "r²SCAN", "program": "dft", "energy_above_hull_meV_per_atom": 137}, "notes_on_the_results": {"notes": ["By their coarse meshes of k-points, the list's energies can be several meV off.", "Spins are parallel out to 2.26 Å, and opposed in all of the Co–Co pairs at 2.94 Å and in all at 4.08 Å. The spins form (110) layers 1.4 to 1.8 Å apart, two up and two down.", "This is the lowest state found from 11 collinear starts. The list's distances and energies, per Co, are from rougher runs with fewer k-points, on the structure relaxed from parallel spins. With the two compared states relaxed and with the full k-points, this state lies 7.5 meV per Co below parallel spins. The list leaves out further states, from +11.4 up."]}}